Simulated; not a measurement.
{"property": "core-level binding energies and their shifts (XPS)", "surface": "hydroxylated hexagonal La₂O₃(0001), with 10.0 OH per nm²", "species": "What this step leaves on the surface.", "step": "Later ligand exchange, on hydroxylated hexagonal La₂O₃(0001), with 10.0 OH per nm²: first Ta(NMe₂)₅ binds at O–H and loses NMe₂ as HNMe₂; and in this step the grafted group loses NMe₂ as HNMe₂ to another O–H", "equation": "O–H* + O–Ta(NMe₂)₄* → (O)₂Ta(NMe₂)₃* + HNMe₂", "notation": "A star marks what is bound to the surface. The atoms before a grafted atom count the surface's hydrogens that its ligands have taken, and it may be bonded to more. NMe₂ is dimethylamido.", "molecules": ["Ta(NMe₂)₅, pentakis(dimethylamido)tantalum (PDMAT)", "HNMe₂, dimethylamine"], "structure_from": "r²SCAN+rVV10 in our DFT code relaxed it, after a search with a learned potential. Nothing here shows that the step occurs, and the product may have lower forms.", "series": ["Core levels after a step on several surfaces: first Ta(NMe₂)₅ binds at X–H and loses NMe₂ as HNMe₂; and in this step the grafted group loses NMe₂ as HNMe₂ to another X–H, changing the surface", "Core levels after a step on hydroxylated hexagonal La₂O₃(0001), with 10.0 OH per nm²: first TaL₅ binds at O–H and loses L as HL; and in this step the grafted group loses L as HL to another O–H, changing the ligand L", "Core levels after a step on hydroxylated hexagonal La₂O₃(0001), with 10.0 OH per nm²: Ta(NMe₂)₅ loses one NMe₂ after another, the first as it arrives from the gas, changing the number of ligands already lost"], "slab": "The slab was cut from the bulk crystal, with 2 layers of five planes, of which the lowest is held. Water was split on it, at places that were sought with the learned potential PET-MAD and ranked in r²SCAN+rVV10. Its top layer is an oxyhydroxide, with one OH in twelve buried. Its back is bare and relaxed. Here its cell has 60 O, 36 La, 28 H, Ta, 6 C and 3 N in all, on 1.20 nm², which makes 0.83 of the added species per nm². The ending has many forms. This is the lowest that a search found in this cell, and an adsorbate may bring about a lower one. The clean face is metastable, as a rearranged form of a slab of 108 atoms lies about 0.2 eV lower in r²SCAN+rVV10.", "definition": "A binding energy is the energy that takes one electron out of that atom's core shell, with the other electrons relaxed and the nuclei held, as in the main line of an X-ray photoelectron spectrum (XPS). It counts from the clean face's vacuum level, with the substrate's own lines held where they are on the clean face, as spectra are aligned in practice. A measured spectrum counts from the sample's Fermi level, and so lies several eV lower, so it's the distances between the lines here, the substrate's included, that compare with one. A shift is this line less the other, so that a positive one is a higher binding energy. Its initial-state part is the change in the depth of the shell's Kohn–Sham level without a hole, and its final-state part is the rest, which is negative where the hole is better screened. Satellites, multiplets and vibrations are left out.", "method": "Plane-wave PAW DFT in VASP 6.6.1, in r²SCAN, HSE06 and PBEsol, all on that one structure, with a cutoff of 450 eV, real-space projectors, Gaussian smearing of 0.05 eV, the Γ point, and the Coulomb kernel cut off across the vacuum. The PAW files are O, La, H, Ta_pv, C and N_GW. Each energy is the difference of two self-consistent total energies, with and without the hole (ΔSCF). The hole is spherical and has no spin, and the rest of the core is frozen. The runs have no spin. The electron leaves the slab. Our own classical correction turns the thin slab, with a hole in every cell, into a thick solid with one hole. It treats the hole as a charge in a layered dielectric (after Komsa and Pasquarello, Phys. Rev. Lett. 110, 095505, 2013), whose permittivity is the slab's own answer to a field in r²SCAN. With a hole the bands' fillings are held, with few or no empty bands, so VASP's warnings of too few bands and of their order are expected. The energy is minimised until a step gains under 3 meV, or for at most 16 steps (twice, if those still gain over 30), in PBEsol from the ground state's orbitals, and then in each other functional from the last one's. That aims at the state which grows out of the ground state, though where the hole pulls an empty level down, electrons can drift into it. Charges are Bader's, from critic2, and count the hole's own. They're only a rough guide to a shift, since a hole makes its atom's basin swell, and the border between two atoms of one element moves easily. So a species' gain of Bader electrons overstates what the hole draws from the slab, most of all where its atom is bonded to the surface. A bond here is a distance within about 0.4 Å of the sum of two covalent radii.", "scale": "The calculation gives only differences, so each functional is made to match one measured line of each element, which no shift depends on: Ta 4f7/2 at 21.6 eV from the Fermi level in tantalum (as given by the X-Ray Data Booklet), with HSE06 made to match r²SCAN on TaCl5 gas instead; N 1s at 405.52 eV in NH3 gas (as given by Jana and Herbert, 2023); C 1s at 290.84 eV in CH4 gas (as given by Wang and Chong, 2025); O 1s at 539.9 eV in H2O gas (as given by Ozaki et al., 2016). ", "known_errors": "Our lab check was on OH, water and small molecules on oxides, half of them on TiO₂. r²SCAN missed 14 measured shifts between two lines of one element in one sample by 0.30 eV on average, or 11% of their mean size (HSE06 by 0.31 eV and PBEsol by 0.29 eV), and by 1.1 at most, and had the right sign in 14 of the 14 of 0.2 eV or more. It missed 4 distances between lines of unlike elements by 0.34 eV on average, or 0.16% (HSE06 by 0.26 eV and PBEsol by 0.53 eV), and by 0.5 at most. That met our own marks. It had no case like this one, with such a species on this sort of substrate, so these values' errors may be larger. A transition metal's own line in a compound is less sure: r²SCAN missed 6 measured shifts of Ti, Cr, Fe and Co between gases by 0.45 eV on average, or 18% (HSE06 by 0.30 eV). The scale of Ta is set in a metallic crystal, and carries over to other materials less well. On such scales r²SCAN's binding energies of gases were off from measurements by -0.1 to +0.1 eV for Sn, -1.2 to -0.3 eV for Ti, -1.1 to -0.3 eV for Cr, +0.3 to +0.4 eV for Fe and +0.2 to +0.9 eV for Co (at most 0.3%), and no other element was tested. A distance between such a line and another element's has that error too, and shifts between like compounds should be surer. On the molecules by which we chose the PAW files, r²SCAN's shifts differed on average from those of all-electron PySCF, whose whole core relaxes, by 0.19 eV for Ta (6%; 3 molecules; 0.07 eV in the final-state part alone), 0.04 eV for N (1%; 8 molecules; 0.02 eV in the final-state part alone), 0.05 eV for C (1%; 10 molecules; 0.03 eV in the final-state part alone) and 0.03 eV for O (2%; 8 molecules; 0.05 eV in the final-state part alone). In tests on a few insulators and semiconductors, a line moved by 0.03 eV on average and 0.16 at most with the holes twice as far apart, at the same coverage (21 holes, in PBEsol); by 0.03 eV on average and 0.10 at most with a thicker slab (9 holes, in PBEsol); by 0.01 eV on average and 0.08 at most with a finer k-mesh (15 holes, in PBEsol); by 0.03 eV on average and 0.13 at most with a cutoff of 600 eV and exact projectors (9 holes, in r²SCAN). Between our thin slabs of one compound, the distance of the substrate's own lines from each other varies by up to about 0.4 eV (0.7 in SrTiO₃). No shift of a surface species from a free molecule was checked against measurements, and such a one also has the error of the face's vacuum level. The lines are for this coverage, and include the field of the species in the other cells. In three PBEsol tests outside metals, a quarter of the coverage moved a line by 0.14 to 0.37 eV, or 14 to 27% of the species' change to the vacuum level. A line also depends on its structure: bonds 0.02 Å shorter moved one molecule's Hf 4f by 0.22 eV.", "not_calculated": "La's line, which charge transfer splits in two.", "substrate": {"about": "Its own lines are of a hole on one atom near the clean slab's middle, which is only 6 Å under its outermost atoms, moved by their initial-state shifts to the mean of that element's atoms there.", "doubt": "The energy of the hole in O was slow to settle, so such a line, and the shifts from it, are less sure.", "binding_energy_eV": {"O 1s": {"r²SCAN": 532.08, "HSE06": 532.0, "PBEsol": 532.34}}, "standard_deviation_of_those_atoms'_levels_in_r²SCAN_eV": {"O": 0.11}, "electronic_permittivity_in_the_slab's_middle_in_r²SCAN": 4.2, "change_of_the_vacuum_level_from_the_clean_face's_in_r²SCAN_eV": 0.79}, "lines": [{"line": "Ta 4f7/2", "atom": "Ta1", "which_is": "Ta in C6H18N3Ta, bonded to 3 N, and to 3 O of the surface", "atoms_like_it_with_itself": 1, "bond_lengths_ang": {"N": [2.04, 2.08, 2.22], "surface O": [1.9, 1.93, 2.18]}, "height_over_the_clean_face's_outermost_heavy_atom_ang": 1.1, "doubt": "Its energy was slow to settle, as La₂O₃'s is without a hole too, and so is a little less sure.", "binding_energy_eV": {"r²SCAN": 28.16, "HSE06": 28.13, "PBEsol": 27.65}, "shifts": [{"from": "free Ta(NMe2)5's Ta bonded to 5 N", "eV": {"r²SCAN": -1.22, "HSE06": -1.21, "PBEsol": -1.25}, "initial-state_part_in_r²SCAN_eV": -0.56, "final-state_part_in_r²SCAN_eV": -0.66}], "in_r²SCAN": {"bader_charge_without_and_with_the_hole_e": [2.74, 2.53], "species'_gain_of_bader_electrons_with_the_hole": 0.53, "correction_for_the_hole's_images_already_included_eV": 3.33}}, {"line": "N 1s", "atom": "N2", "which_is": "N in C6H18N3Ta, bonded to 2 C and Ta", "atoms_like_it_with_itself": 2, "bond_lengths_ang": {"C": [1.44, 1.44], "Ta": [2.08]}, "height_over_the_clean_face's_outermost_heavy_atom_ang": 2.6, "doubt": "Its energy was slow to settle, as La₂O₃'s is without a hole too, and so is a little less sure.", "binding_energy_eV": {"r²SCAN": 400.75, "HSE06": 400.81, "PBEsol": 400.94}, "shifts": [{"from": "free Ta(NMe2)5's N bonded to 2 C and Ta (the mean of 5 such atoms, at 402.88 eV in r²SCAN, which lie from 402.74 to 403.32)", "eV": {"r²SCAN": -2.13, "HSE06": -2.14, "PBEsol": -2.11}, "initial-state_part_in_r²SCAN_eV": -1.38, "final-state_part_in_r²SCAN_eV": -0.75}], "in_r²SCAN": {"bader_charge_without_and_with_the_hole_e": [-1.26, -1.19], "species'_gain_of_bader_electrons_with_the_hole": 0.23, "range_of_the_like_atoms'_initial-state_shifts_from_this_one_eV": [0.0, 0.07], "correction_for_the_hole's_images_already_included_eV": 3.47}}, {"line": "N 1s", "atom": "N3", "which_is": "N in C6H18N3Ta, bonded to 2 C and Ta", "atoms_like_it_with_itself": 1, "bond_lengths_ang": {"C": [1.44, 1.45], "Ta": [2.04]}, "height_over_the_clean_face's_outermost_heavy_atom_ang": 2.2, "doubt": "Its energy was slow to settle, as La₂O₃'s is without a hole too, and so is a little less sure.", "binding_energy_eV": {"r²SCAN": 401.22, "HSE06": 401.25, "PBEsol": 401.36}, "shifts": [{"from": "free Ta(NMe2)5's N bonded to 2 C and Ta (the mean of 5 such atoms, at 402.88 eV in r²SCAN, which lie from 402.74 to 403.32)", "eV": {"r²SCAN": -1.67, "HSE06": -1.69, "PBEsol": -1.69}, "initial-state_part_in_r²SCAN_eV": -0.89, "final-state_part_in_r²SCAN_eV": -0.78}], "in_r²SCAN": {"bader_charge_without_and_with_the_hole_e": [-1.27, -1.2], "species'_gain_of_bader_electrons_with_the_hole": 0.22, "correction_for_the_hole's_images_already_included_eV": 3.41}}, {"line": "C 1s", "atom": "C4", "which_is": "C in C6H18N3Ta, bonded to 3 H and N", "atoms_like_it_with_itself": 6, "bond_lengths_ang": {"H": [1.09, 1.1, 1.11], "N": [1.45]}, "height_over_the_clean_face's_outermost_heavy_atom_ang": 3.0, "doubt": "Its energy was slow to settle, as La₂O₃'s is without a hole too, and so is a little less sure.", "binding_energy_eV": {"r²SCAN": 289.08, "HSE06": 289.1, "PBEsol": 289.03}, "shifts": [{"from": "free Ta(NMe2)5's C bonded to 3 H and N", "eV": {"r²SCAN": -1.59, "HSE06": -1.59, "PBEsol": -1.61}, "initial-state_part_in_r²SCAN_eV": -0.79, "final-state_part_in_r²SCAN_eV": -0.8}], "in_r²SCAN": {"bader_charge_without_and_with_the_hole_e": [0.35, -0.75], "species'_gain_of_bader_electrons_with_the_hole": 0.17, "range_of_the_like_atoms'_initial-state_shifts_from_this_one_eV": [-0.26, 0.11], "correction_for_the_hole's_images_already_included_eV": 3.51}}, {"line": "O 1s", "atom": "O5", "which_is": "surface O bonded to H and 2 La, and to Ta of the species", "atoms_like_it_with_itself": 1, "bond_lengths_ang": {"H": [0.96], "La": [2.48, 2.57], "species Ta": [2.18]}, "hydrogen_bonds": ["donated to O, 2.22 Å from the H"], "height_over_the_clean_face's_outermost_heavy_atom_ang": -0.1, "doubt": "Its energy was slow to settle, as La₂O₃'s is without a hole too, and so is a little less sure.", "binding_energy_eV": {"r²SCAN": 534.69, "HSE06": 534.68, "PBEsol": 534.7}, "shifts": [{"from": "the substrate's own line", "eV": {"r²SCAN": 2.61, "HSE06": 2.68, "PBEsol": 2.36}, "initial-state_part_in_r²SCAN_eV": 1.45, "final-state_part_in_r²SCAN_eV": 1.16}], "in_r²SCAN": {"bader_charge_without_and_with_the_hole_e": [-1.34, -0.84], "correction_for_the_hole's_images_already_included_eV": 3.2}}, {"line": "O 1s", "atom": "O6", "which_is": "surface O bonded to 3 La, and to Ta of the species", "atoms_like_it_with_itself": 1, "bond_lengths_ang": {"La": [2.56, 2.73, 2.77], "species Ta": [1.93]}, "height_over_the_clean_face's_outermost_heavy_atom_ang": -0.2, "doubt": "Its energy was slow to settle, as La₂O₃'s is without a hole too, and so is a little less sure.", "binding_energy_eV": {"r²SCAN": 532.56, "HSE06": 532.51, "PBEsol": 532.75}, "shifts": [{"from": "the substrate's own line", "eV": {"r²SCAN": 0.48, "HSE06": 0.51, "PBEsol": 0.41}, "initial-state_part_in_r²SCAN_eV": 0.39, "final-state_part_in_r²SCAN_eV": 0.09}], "in_r²SCAN": {"bader_charge_without_and_with_the_hole_e": [-1.26, -0.79], "correction_for_the_hole's_images_already_included_eV": 3.22}}, {"line": "O 1s", "atom": "O7", "which_is": "surface O bonded to 2 La, and to Ta of the species", "atoms_like_it_with_itself": 1, "bond_lengths_ang": {"La": [2.44, 2.56], "species Ta": [1.9]}, "height_over_the_clean_face's_outermost_heavy_atom_ang": 0.0, "doubt": "Its energy was slow to settle, as La₂O₃'s is without a hole too, and so is a little less sure.", "binding_energy_eV": {"r²SCAN": 532.7, "HSE06": 532.66, "PBEsol": 532.87}, "shifts": [{"from": "the substrate's own line", "eV": {"r²SCAN": 0.62, "HSE06": 0.66, "PBEsol": 0.53}, "initial-state_part_in_r²SCAN_eV": 0.46, "final-state_part_in_r²SCAN_eV": 0.16}], "in_r²SCAN": {"bader_charge_without_and_with_the_hole_e": [-1.24, -0.77], "correction_for_the_hole's_images_already_included_eV": 3.22}}], "agreement_of_the_functionals": {"shifts_whose_sign_they_agree_on": 7, "shifts_whose_sign_they_disagree_on": 0, "their_mean_span": "0.09 eV, or 6% of the shifts' mean size"}, "clean_face's_top_atoms'_binding_energies_in_r²SCAN_eV": ["O bonded to H and 2 La, 0.0 Å deep: 534.17", "O bonded to H and 3 La, 0.3 Å deep: 534.66", "O bonded to 4 La, 2.4 Å deep: 532.16", "O bonded to 6 La, 3.3 Å deep: 531.82", "O bonded to 5 La, 3.2 Å deep: 531.90"], "structure": {"about": "In Å, with z along the outward normal. The atoms with lines are numbered, and the rest of the species and the slab's nearest atoms follow.", "cell_ang": [[11.786, 0.0, 0.0], [-5.893, 10.207, 0.0], [0.0, 0.0, 27.0]], "atoms": ["Ta1 0.00 0.00 0.00", "N2 0.12 1.36 1.57", "N3 -1.33 -1.06 1.14", "C4 -2.35 -0.43 1.96", "O5 1.38 1.28 -1.11", "O6 0.06 -1.46 -1.26", "O7 -1.15 1.06 -1.09", "C 0.14 2.78 1.38", "C 0.29 1.04 2.97", "H 1.11 3.23 1.66", "H -0.62 3.29 1.99", "H -0.05 3.03 0.33", "H 0.30 -0.04 3.12", "H -0.53 1.46 3.58", "H 1.22 1.46 3.38", "C 2.03 -2.13 1.04", "N 2.02 -0.77 0.52", "C 2.93 0.02 1.32", "H 1.46 -2.80 0.39", "H 1.61 -2.21 2.06", "H 3.06 -2.54 1.10", "H 2.74 -0.06 2.40", "H 2.86 1.09 1.07", "H 3.98 -0.29 1.18", "C -1.46 -2.49 1.22", "H -2.28 -0.73 3.01", "H -2.26 0.65 1.91", "H -3.36 -0.72 1.62", "H -0.73 -2.98 0.57", "H -1.30 -2.85 2.25", "H -2.46 -2.83 0.91", "H 2.27 1.38 -0.73", "H 3.71 -1.61 -0.60", "H -1.68 3.67 -0.91", "H -3.69 -1.69 -0.46", "H 4.35 0.67 -0.77", "H 1.75 3.91 -0.94", "La -1.99 -0.48 -2.78", "La 0.08 2.44 -2.87", "H 2.18 -5.11 -0.29", "H -2.01 -5.03 -0.30", "La 0.09 -3.78 -2.33", "La 2.24 -0.54 -2.70", "H -3.76 0.79 -0.87", "O 1.93 -4.99 -1.21", "O -1.59 3.94 -1.84", "O 4.14 -1.90 -1.41", "O -3.79 -1.86 -1.40", "O 0.16 0.13 -3.64", "O -1.78 -4.97 -1.23", "O 1.71 4.04 -1.90", "O 4.23 0.96 -1.69", "O -1.61 -2.68 -3.47", "O -4.13 0.93 -1.75", "O 1.86 -2.72 -3.40"]}, "run_times": ["the ground state of a slab in VASP, in PBEsol and then r²SCAN and then HSE06, with its answer to a field (134 atoms): 5,505 s on 16 vCPUs (AMD EPYC).", "a core hole of a slab in VASP, in PBEsol and then r²SCAN and then HSE06, 7 runs (134 atoms): 2,225 to 2,950 s each on 16 vCPUs (AMD EPYC)."]}